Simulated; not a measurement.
{"formula": "Rh2CrAl", "space_group": "P4/mmm", "property": "magnetic ground state among collinear orders", "method": {"name": "r²SCAN", "program": "dft", "known_error": "On metals of V to Ni other than oxides and halides in our tests, it told rightly whether a magnet has a net moment or is an antiferromagnet in 82 of 96, made strong magnets' net moments 14% too large on average, and gave moments to 13 of 22 that have no magnetic order. Its competing phases and elements may have used any of our builds. Put on one zero, their energies agreed within 0.13 meV per atom in nine of ten, but about one magnetic run in fifty ended in another state."}, "notes": ["The moments are spins alone, and a site's is that within a sphere whose radius is about 0.4 of its atom's shortest bond.", "r²SCAN puts the magnetic metals Cr, Fe and Co too low in energy beside many of their compounds, so one that has been made can seem unstable, most of all where that element is among its competing phases.", "Plain r²SCAN's moments in the antiferromagnetic metals that we tested were about right where the measured ones are large, but 1 to 2 μB too high where those are about 2 μB or less. Plain r²SCAN also gives moments, small or large, to many metals that have no magnetic order."], "caution": "Some of these results are doubtful; see the notes after them.", "values": {"magnetic_order": "antiferromagnetic", "kind_of_order_is_decided_in_this_method": true, "net_moment_μB_per_formula_unit": 0.0, "site_moments_μB": {"Cr": [3.06, -3.06]}, "list_of_orders": [{"order": "the ground state's order (spins opposed in all of the Cr–Cr pairs at 3.05 Å and all at 4.22 Å)", "energy_meV_per_magnetic_atom": -86}, {"order": "parallel spins", "energy_meV_per_magnetic_atom": 0}, {"order": "spins opposed in half of the Cr–Cr pairs at 3.05 Å and all at 4.22 Å", "energy_meV_per_magnetic_atom": 18.3}, {"order": "spins opposed in half of the Cr–Cr pairs at 3.05 Å and half at 4.22 Å", "energy_meV_per_magnetic_atom": 31}]}, "structure": {"cell": {"a": 4.245, "c": 3.009}, "sites": [["Rh", "2e", 0, 0.5, 0.5], ["Cr", "1a", 0, 0, 0], ["Al", "1c", 0.5, 0.5, 0]], "relaxed_in": "r²SCAN", "starting_structure": "a calculated one from the Alexandria database"}, "ground_state": {"method": "r²SCAN", "program": "dft", "energy_above_hull_meV_per_atom": 6}, "notes_on_the_results": {"notes": ["By their coarse meshes of k-points, the list's energies can be several meV off.", "Spins are opposed in all of the Cr–Cr pairs at 3.01 Å and in all at 4.24 Å. The spins form alternating (111) layers, 2.1 Å apart.", "This is the lowest state found from nine collinear starts. The list's distances and energies, per Cr, are from rougher runs with fewer k-points, on the structure relaxed from parallel spins. With the two compared states relaxed and with the full k-points, this state lies 94 meV per Cr below parallel spins. The list leaves out further states, from +45 up."]}}